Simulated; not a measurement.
{"formula": "FeRhTeO6", "space_group": "P4_2nm", "property": "orbital make-up of the electronic states", "method": {"name": "r²SCAN+U (U = 2.5 eV on Fe), with Löwdin's projections of the states", "program": "our DFT code", "known_error": "In our tests on eleven compounds of Cr to Ni, VASP's U, which acts on other orbitals than our DFT code's, gave the d states 1 to 9 points more of the valence edge, in one made the lowest empty state another band's, and moved the d states' centre up by up to 0.4 eV and the anion's p down by up to 0.6 in the five where those were compared, while another choice of orbitals often changes a share by 10 to 60% of itself."}, "notes": ["Our DFT code projects the states on free atoms' orbitals, made orthogonal by Löwdin's method, and our own script averages over energy, so counts and shares are approximate.", "A shell's centre is the mean energy of the middle 80% of its filled states, over all its element's atoms, and its marks are the means around their 10% and 90% points. Its count includes its share of the bonds, so a formally empty shell has one too.", "What a shell has below the lowest energy that is counted, as in the 2s bands of N, O and F, is left out, so its count can be short.", "Energies are from the valence-band top, and states are counted down to −12 eV, or −17 for Te 5s. A shell may have gaps between its marks, so its centre is a mean and needn't be a level. Weight in a distant band can pull a mark far out, and the centre too.", "The U lowers the filled states of the shell that it acts on and raises the empty ones, so these figures depend on its size.", "The shares of the highest filled and the lowest empty state are means over any states that are degenerate with them. Those within 0.3 eV can differ, since a flatter band nearby can outweigh that state.", "The rest of the states lies in shells that aren't named, such as most elements' outer s, or in no orbital, as between the atoms. Most metals' empty p shells aren't projected on, so their neighbours' counts and shares take in part of that weight.", "These states are calculated without spin–orbit coupling, which would split Te 5p.", "The remaining notes are on the crystal's structure and ground state.", "In our tests on oxides, the gap in r²SCAN with a U missed measured ones by 0.5 eV on average, and was about as often too wide as too narrow.", "r²SCAN+U can choose the wrong magnetic order, or give one to a crystal that really has none."], "values": {"filled_shells": {"Fe 3d": {"electrons_per_atom": 5.6, "centre_eV": -6.73, "lower_mark_eV": -8.4, "upper_mark_eV": -2.8}, "Rh 4d": {"electrons_per_atom": 7.2, "centre_eV": -2.36, "lower_mark_eV": -6.4, "upper_mark_eV": -0.2}, "Te 5s": {"electrons_per_atom": 0.8, "centre_eV": -11.09, "lower_mark_eV": -11.5, "upper_mark_eV": -5.7}, "Te 5p": {"electrons_per_atom": 1.3, "centre_eV": -7.06, "lower_mark_eV": -8.4, "upper_mark_eV": -3.6}, "O 2p": {"electrons_per_atom": 5.0, "centre_eV": -4.28, "lower_mark_eV": -7.7, "upper_mark_eV": -1.7}}, "shares_within_0.3_eV_of_the_valence_band_top_percent": {"Rh 4d": 59, "O 2p": 37, "Fe 3d": 2, "the rest": 1}, "shares_within_0.3_eV_of_the_conduction_band_bottom_percent": {"Fe 3d": 32, "Rh 4d": 25, "O 2p": 21, "Te 5s": 12, "Te 5p": 1, "the rest": 9}, "shares_of_the_highest_filled_state_percent": {"Rh 4d": 55, "O 2p": 43, "Fe 3d": 2, "the rest": 1}, "shares_of_the_lowest_empty_state_percent": {"Rh 4d": 32, "O 2p": 29, "Te 5s": 18, "Fe 3d": 8, "Te 5p": 1, "the rest": 12}}, "structure": {"cell": {"a": 4.616, "c": 9.185}, "sites": [["Fe", "2a", 0, 0, 0], ["Rh", "2a", 0, 0, 0.33], ["Te", "2a", 0, 0, 0.6652], ["O", "4c", 0.1901, 0.1901, 0.8272], ["O", "4c", 0.1917, 0.1917, 0.503], ["O", "4c", 0.2019, 0.2019, 0.1613]], "relaxed_in": "r²SCAN+U (U = 2.5 eV on Fe)", "starting_structure": "a calculated one from the Alexandria database"}, "ground_state": {"method": "r²SCAN+U", "program": "our DFT code", "energy_above_hull_meV_per_atom": 0, "magnetic_order": "antiferromagnetic"}, "run_times": {"this_property": ["Our DFT code, r²SCAN+U single point with density of states (36 atoms, 54 k-points, 432-point k-mesh for the density of states, spin-polarised): 5.7 min on 16 vCPUs (AMD EPYC)."]}}